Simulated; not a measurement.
{"formula": "Hf2CoCu", "space_group": "Fm-3m", "property": "orbital make-up of the electronic states", "method": {"name": "r²SCAN, with Löwdin's projections of the states", "program": "our DFT code", "known_error": "In our tests on 61 crystals, our DFT code and VASP agreed within 0.05 eV on a centre and 1 point on a share nine times in ten, but another choice of orbitals often changes a share by 10 to 60% of itself, and typically moves a centre by 0.1 eV, or by 0.3 for an early metal's d and 0.7 for a metal's p."}, "notes": ["Our DFT code projects the states on free atoms' orbitals, made orthogonal by Löwdin's method, and our own script averages over energy, so counts and shares are approximate.", "A shell's centre is the mean energy of the middle 80% of its filled states, over all its element's atoms, and its marks are the means around their 10% and 90% points. Its count includes its share of the bonds, so a formally empty shell has one too.", "Energies are from the Fermi level, and states are counted down to −12 eV, or −17 for Hf 5d. A shell may have gaps between its marks, so its centre is a mean and needn't be a level. Weight in a distant band can pull a mark far out, and the centre too.", "Densities of states are of both spins, and are converged to about 5%, except beside narrow peaks and in dips. Those at the Fermi level are averaged over about 0.1 eV, so beside a steep edge they take in its tail.", "The rest of the states lies in shells that aren't named, such as most elements' outer s, or in no orbital, as between the atoms. Most metals' empty p shells aren't projected on, so their neighbours' counts and shares take in part of that weight.", "These states are calculated without spin–orbit coupling, which would split Hf 5d.", "The remaining notes are on the crystal's structure and ground state.", "r²SCAN puts the magnetic metals Cr, Fe and Co too low in energy beside many of their compounds, so one that has been made can seem unstable, most of all where that element is among its competing phases.", "r²SCAN can give a metal moments that are too large, or that the real one lacks, and can choose the wrong order."], "structure": {"cell": {"a": 6.395}, "sites": [["Hf", "8c", 0.25, 0.25, 0.25], ["Co", "4a", 0, 0, 0], ["Cu", "4b", 0.5, 0.5, 0.5]], "relaxed_in": "r²SCAN", "starting_structure": "a calculated one from the Alexandria database"}, "values": {"filled_shells": {"Hf 5d": {"electrons_per_atom": 3.2, "centre_eV": -2.48, "lower_mark_eV": -4.7, "upper_mark_eV": -0.5}, "Co 3d": {"electrons_per_atom": 7.7, "centre_eV": -2.56, "lower_mark_eV": -4.0, "upper_mark_eV": -1.5}, "Cu 3d": {"electrons_per_atom": 9.6, "centre_eV": -3.69, "lower_mark_eV": -4.3, "upper_mark_eV": -2.5}}, "states_at_the_fermi_level_per_eV_per_atom": 0.54, "mean_states_per_eV_per_atom_in_ranges_from_the_fermi_level": {"−1.5 to 0 eV": 0.64, "−0.3 to 0 eV": 0.53, "0 to 0.3 eV": 0.58, "0 to 1.5 eV": 0.78}, "shares_at_the_fermi_level_percent": {"Hf 5d": 71, "Co 3d": 8, "Cu 3d": 6, "the rest": 16}, "states_at_the_fermi_level_per_eV_per_atom_of_its_element": {"Hf 5d": 0.77, "Co 3d": 0.17, "Cu 3d": 0.13}}, "ground_state": {"method": "r²SCAN", "program": "our DFT code", "energy_above_hull_meV_per_atom": 56, "magnetic_order": "ferromagnetic"}, "notes_on_the_results": {"notes": ["Within 1.5 eV of the Fermi level the density of states, per eV and atom and averaged over about 0.1 eV, is highest (1.20) at +0.50 eV. It stays above half of that from +0.23 to +0.68 eV. Within 1.5 eV of the Fermi level it is lowest (0.36) at +0.85 eV."]}, "run_times": {"this_property": ["Our DFT code, r²SCAN single point with density of states (4 atoms, 10×10×10 k-mesh, 18×18×18 k-mesh for the density of states, spin-polarised): 70 s on 4 vCPUs (Intel Xeon)."]}}